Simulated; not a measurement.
{"formula": "Na2PbF6", "space_group": "P4_2/mnm", "property": "electric field gradients and quadrupole couplings", "method": {"name": "r²SCAN", "program": "dft", "known_error": "In our tests on 74 crystals, 83 quadrupole couplings of various elements lay typically 10% from the measured ones, and within 25% four times in five, though small ones can be far off."}, "notes": ["The gradients are for atoms at rest. Vzz is the tensor's principal value of largest size. A coupling is the size of eQVzz/h, for the isotope's tabulated quadrupole moment Q (Stone, IAEA, INDC(NDS)-0833, 2021). A site's number counts its element's sites in the structure's order.", "Spin–orbit coupling is left out, which can move the gradients at and beside Pb. In our tests it moved some heavy elements' by next to nothing, and Bi's in Bi₂Se₃ by over half.", "We haven't compared a gradient at Pb with measurement, so the known error doesn't cover it.", "The remaining notes are on the crystal's structure and ground state.", "The gap of a halide in r²SCAN is typically 25 to 35% too narrow, by our tests."], "caution": "Some of these results are doubtful; see the notes after them.", "structure": {"cell": {"a": 5.112, "c": 10.297}, "sites": [["Na", "4e", 0, 0, 0.3354], ["Pb", "2a", 0, 0, 0], ["F", "4f", 0.2876, 0.2876, 0], ["F", "8j", 0.3105, 0.3105, 0.3483]], "relaxed_in": "r²SCAN", "starting_structure": "a calculated one from the Alexandria database"}, "values": {"sites": {"Na": {"Vzz_1e21_V_per_m2": 0.48, "asymmetry": 0.73, "Vzz_axis": "at right angles to c", "isotope": "23Na", "quadrupole_coupling_size_MHz": 1.2, "highest_NQR_line_MHz": 0.65}, "Pb": {"Vzz_1e21_V_per_m2": -8.85, "asymmetry": 0.98}, "F1": {"Vzz_1e21_V_per_m2": 13.3, "asymmetry": 0.11}, "F2": {"Vzz_1e21_V_per_m2": 13.3, "asymmetry": 0.14}}}, "ground_state": {"method": "r²SCAN", "program": "dft", "energy_above_hull_meV_per_atom": 0, "magnetic_order": "none"}, "notes_on_the_results": {"notes": ["Where the asymmetry is near 1, Vzz's sign and axis say little."]}, "run_times": {"this_property": ["r²SCAN single point with electric field gradients (18 atoms, 150 k-points): 20 s on 4 vCPUs (Intel Xeon)."]}}